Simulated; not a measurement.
{"formula": "Ni3Rh3Pt", "space_group": "R-3", "property": "plasma frequency and Fermi velocity", "method": {"name": "r²SCAN", "program": "The DFT code and BoltzTraP2 26.3.1", "known_error": "In our tests on 28 metals, its plasma frequencies missed the measured ones by 13% in the median and were mostly too high, most of all in the magnets Fe and FeSn, at 1.7 and 2.6 times the measured."}, "notes": ["BoltzTraP2 interpolated the bands from 13352 irreducible k-points. The sums over the Fermi surface are at 300 K, without spin–orbit coupling. The plasma frequency is Drude's, unscreened. All electrons are taken to have one mean free path λ, which isn't calculated. Correlations that make electrons heavier are left out.", "These are the figures of the magnetic order that is given, and can change much with that order.", "The remaining notes are on the crystal's structure and ground state.", "The magnetic orders were compared without spin–orbit coupling, which is strong on Rh, and can change which is lowest.", "r²SCAN can give a metal moments that are too large, or that the real one lacks, and can choose the wrong order."], "values": {"plasma_frequency_eV": 4.07, "rms_fermi_velocity_1e5_m_per_s": 2.67, "resistivity_times_mean_free_path_1e-16_ohm_m2": 8.96, "lowest_plasma_frequency_eV": 3.88, "highest_plasma_frequency_eV": 4.42, "resistivity_times_mean_free_path_along_best_axis_1e-16_ohm_m2": 7.93, "resistivity_times_mean_free_path_along_worst_axis_1e-16_ohm_m2": 9.58, "spin_polarisation_of_current_percent": -8}, "structure": {"cell": {"a": 6.951, "c": 12.884}, "sites": [["Ni", "18f", 0.0443, 0.2324, 0.4196], ["Rh", "18f", 0.0421, 0.2401, 0.9168], ["Pt", "6c", 0, 0, 0.2562]], "relaxed_in": "r²SCAN", "starting_structure": "a calculated one from the Alexandria database"}, "ground_state": {"method": "r²SCAN", "program": "dft", "energy_above_hull_meV_per_atom": 51, "magnetic_order": "ferromagnetic"}, "notes_on_the_results": {"notes": ["The plasma frequency is 3.88 eV in the ab plane and 4.42 along c, with a root mean square of 4.07.", "The resistivity times λ is 9.58 × 10⁻¹⁶ Ω m² in the ab plane and 7.93 along c, with a harmonic mean of 8.96.", "The mean plasma frequency is 2.76 eV for the majority spin and 2.99 eV for the minority spin, which add in squares. In these sums the two spins have 0.38 and 0.76 states per eV and atom, with root-mean-square velocities of 3.15 and 2.40 × 10⁵ m/s. With one relaxation time, the current's spin polarisation is 8%, in favour of the minority spin."]}, "run_times": {"this_property": ["r²SCAN single point with band energies, 82 runs (14 atoms, 576 k-points, spin-polarised): from 24 s (bands at 296 k-points) to 2.3 min (bands at 297 k-points) on 16 vCPUs, summing to 1.8 h.", "BoltzTraP2, band interpolation and Boltzmann transport, 4 runs (14 atoms): from 10 s (24 bands, 86 irreducible k-points) to 47 s (26 bands, 1,784 irreducible k-points) on 4 vCPUs, summing to 80 s.", "BoltzTraP2, band interpolation and Boltzmann transport, 2 runs (14 atoms, 26 bands): 72 s (4,586 irreducible k-points) and 13 min (13,352 irreducible k-points) on 32 vCPUs (Intel Xeon).", "Together these used 37 vCPU-hours."]}}